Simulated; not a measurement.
{"formula": "La2Pt4GaSi3", "space_group": "P-4m2", "property": "optical response and colour of a metal", "method": {"name": "r²SCAN", "program": "dft", "known_error": "In our tests on 21 metals, its reflectance near 633 nm missed the measured one by 4 percentage points in the median, but by 19 to 28 in copper, TiN and AuAl₂, and in an earlier test by 38 in VN."}, "notes": ["The spectrum is that of independent particles, without local fields or spin–orbit coupling. The free electrons' damping isn't calculated, but taken as 0.1 eV. The transitions between bands are smeared by 0.1 eV, and their lifetimes, which would smooth peaks and dips, are left out.", "A reflectance is a flat surface's at normal incidence, and the colour is that of its mirror reflection in daylight. They and ε are means over polarisations. The film is free-standing and has that mean ε, and the sunlight is AM1.5G. The sphere is far smaller than the wavelength, and a value for a range is a mean over photon energy.", "r²SCAN misplaces the f levels of La, so the transitions from or to them are unreliable.", "The lowest plasmon is taken as the first energy at which ε₁ rises through zero with an ε₂ under 2, or under 5 if that zero is sharp. The strongest peak of energy loss can lie far higher. Over 8 eV ε₁ often grazes zero, so the plasmon can be many eV wide, and another zero could have counted. Its energy hasn't been tested against measurement."], "structure": {"cell": {"a": 4.314, "c": 9.977}, "sites": [["La", "2g", 0, 0.5, 0.2541], ["Pt", "1a", 0, 0, 0], ["Pt", "1b", 0.5, 0.5, 0], ["Pt", "2g", 0, 0.5, 0.6305], ["Ga", "1c", 0.5, 0.5, 0.5], ["Si", "1d", 0, 0, 0.5], ["Si", "2g", 0, 0.5, 0.8743]], "relaxed_in": "r²SCAN", "starting_structure": "a calculated one from the Alexandria database"}, "values": {"unscreened_plasma_energy_of_free_electrons_eV": 4.31, "least_unscreened_plasma_energy_over_polarisations_eV": 1.94, "polarisation_of_plasmon_and_onset": "across c", "lowest_plasmon_eV": 15.62, "interband_onset_eV": null, "reflectance_percent": {"450 nm": 42, "550 nm": 45, "633 nm": 53, "650 nm": 54}, "permittivity_at_633_nm": {"ε1": -3.4, "ε2": 12}, "interband_ε2": {"0.5 eV": 68, "0.75 eV": 45, "1 eV": 31, "1.25 eV": 25, "1.5 eV": 16, "2 eV": 12, "3 eV": 8.9, "5 eV": 8.5}, "plasmonic_quality_−ε1/ε2_at_633_nm": 0.28, "colour_CIELAB": {"L*": 73, "a*": 5, "b*": 5, "C*": 7}, "sunlight_absorbed_by_an_opaque_piece_percent": 42, "daylight_through_a_10_nm_film_percent": 38, "width_of_hyperbolic_range_eV": 0.0, "absorption_of_a_small_sphere_in_water_um2_per_um3": {"400 to 700 nm": 22, "700 to 1350 nm": 6.8}, "mean_interband_ε2_from_800_to_2500_nm": 34}, "ground_state": {"method": "r²SCAN", "program": "dft", "energy_above_hull_meV_per_atom": 2, "magnetic_order": "none"}, "notes_on_the_results": {"notes": ["The free electrons' plasma energy is 4.31 eV (5.1 across c and 1.9 along c). The plasmon is given for light polarised across c, where the crystal conducts best. That polarisation's ε₁ first rises through zero at 2.24 eV, but with an ε₂ of 11 that is too damped to count as a plasmon. The lowest zero that is sharp, or has little loss, is the plasmon at 15.62 eV.", "Up to 8 eV, the mean ε₂ of the transitions between bands has a local peak of 10 at 4.6 eV. For light polarised across c, the ε₂ of the transitions between bands is already over 1 at 0.3 eV, the lowest energy that is looked at, so no onset is given. A clear window, in which it stays under 1 just above the plasmon, is looked for only where the plasmon lies under 5 eV.", "At 633 nm, depending on the polarisation, it reflects 50% across c and 58% along c, a contrast of 8 points.", "Between 0.5 and 5 eV, a small sphere of it in water absorbs with its most prominent peak at 3.38 eV, where its cross-section for each volume is 34 μm² per μm³ and ε is 0.21 + 7.1i for the polarisation that absorbs most. By 5 eV that cross-section has risen further, to 51. The sphere's plasmon needs ε₁ near −3.5 and a small ε₂.", "From 5.80 eV to 6.95 eV, ε₁ is negative for one polarisation and positive for another, and that is the widest of several such stretches. But to count as hyperbolic it has to be larger in size than ε₂ in both, and no such range is 0.05 eV wide. Within that stretch it comes nearest at 6.38 eV, where ε is 2.0 + 7.5i across c and −2.2 + 7.9i along c."]}, "run_times": {"this_property": ["r²SCAN single point with independent-particle optics (10 atoms, 294 k-points, 147-point k-mesh for the optics, 162 bands, k·p interpolation between the k-points): 93 s on 4 vCPUs (AMD EPYC)."]}}